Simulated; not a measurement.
{"formula": "Na3La3SnS8", "space_group": "R-3m", "property": "relaxed structure and formation energy", "method": {"name": "r²SCAN+rVV10", "program": "dft"}, "notes": ["A learned potential took the relaxation's first steps, and DFT finished it. No distortion of lower symmetry was looked for, except any that an order of spins or orbitals brings, so the crystal may be unstable against one.", "The values with spin–orbit coupling rest on a further run, with no atom moved. All the others leave it out.", "The hull is built from a list of measured and predicted phases of these elements, in the same method. Most of those were relaxed by a learned potential and then loosely by DFT, which in a few left the potential's cell as it was.", "A label such as S1 counts that element's sites, in the structure's order.", "Our list of phases has no other structure of this formula, so none was compared.", "The gap in r²SCAN+rVV10 is typically 20 to 30% too narrow, by our tests."], "values": {"formation_energy_eV_per_atom": -1.773, "energy_above_hull_meV_per_atom": 71, "cohesive_energy_eV_per_atom": 4.72, "band_gap_eV": 1.22, "gap_is_direct": false, "least_direct_gap_eV": 1.27, "density_g_per_cm3": 3.7, "volume_Å3_per_atom": 25.78, "magnetic_order": "none", "formation_energy_with_spin_orbit_eV_per_atom": -1.772, "band_gap_with_spin_orbit_eV": 1.22, "least_direct_gap_with_spin_orbit_eV": 1.23, "dimensions_of_bonding": 3, "is_polar": false, "nearest_neighbours_Å": {"Sn–S": 2.61, "La–S": 2.85, "Na–S": 2.9}, "neighbours": {"Na": "6 S (4 at 2.90 and 2 at 2.94 Å) [NaS₆ octahedron, angles 80 to 100°]", "La": "6 S (2 at 2.85 and 4 at 2.91 Å) [LaS₆ octahedron, angles 78 to 102°]", "Sn": "6 S at 2.61 Å [SnS₆ octahedron]", "S1": "3 La at 2.85 Å and 3 Na at 2.94 Å", "S2": "1 Sn at 2.61 Å, 2 Na at 2.90 Å and 2 La at 2.91 Å"}, "lowest_mixture_of_other_formulas": [{"formula": "NaLa5S8", "space_group": "I-4", "share_of_atoms": 0.467, "formation_energy_eV_per_atom": -2.44, "structure_is_by_analogy": true}, {"formula": "Na2SnS3", "space_group": "C2/c", "share_of_atoms": 0.4, "formation_energy_eV_per_atom": -1.053, "structure_is_by_analogy": true}, {"formula": "NaLaS2", "space_group": "R-3m", "share_of_atoms": 0.133, "formation_energy_eV_per_atom": -2.132, "structure_is_from": "the Materials Project"}], "energy_above_that_mixture_meV_per_atom": 71}, "structure": {"cell": {"a": 8.254, "c": 19.661}, "sites": [["Na", "9d", 0.5, 0, 0.5], ["La", "9e", 0.5, 0, 0], ["Sn", "3a", 0, 0, 0], ["S", "6c", 0, 0, 0.2539], ["S", "18h", 0.1504, 0.8496, 0.0755]], "relaxed_in": "r²SCAN+rVV10", "before_relaxation": {"source": "a calculated one from the Alexandria database", "space_group": "R-3m", "cell": {"a": 8.307, "c": 20.07}, "sites": [["Na", "9d", 0.5, 0, 0.5], ["La", "9e", 0.5, 0, 0], ["Sn", "3a", 0, 0, 0], ["S", "6c", 0, 0, 0.2561], ["S", "18h", 0.1513, 0.8487, 0.074]]}}, "notes_on_the_results": {"notes": ["Through its 6 S, Na shares edges with 4 Na, 4 La and 2 Sn, and corners with 6 La. Through its 6 S, La shares edges with 4 Na, 4 La and 2 Sn, and corners with 6 Na. Through its 6 S, Sn shares edges with 6 Na and 6 La.", "The formation energy is relative to bcc Na, double hcp La, grey Sn and orthorhombic S₈.", "No moments survive from a start with parallel spins.", "The band gap is indirect, from a point near k = (0.2, 0.2, 0) to Γ. The least direct gap lies at Γ. Here k is in the reciprocal axes of the conventional cell."], "on_the_method": {"known_error": "On compounds with a large volume per atom in our tests, it missed measured formation enthalpies by 0.06 eV per atom and volumes by 1.7% on average. Its competing phases and elements may have used any of our builds. Put on one zero, their energies agreed within 0.13 meV per atom in nine of ten, but about one magnetic run in fifty ended in another state."}}, "run_times": {"relaxation_and_ground_state": ["The learned potential PET-MAD, first guess at the structure, which DFT may not use (15 atoms): 19 s on 4 vCPUs (Intel Xeon).", "r²SCAN+rVV10 single point, 3 runs (15 atoms): from 9 s (16 k-points) to 18 s (5×5×5 k-mesh) on 4 vCPUs (Intel Xeon), summing to 37 s.", "r²SCAN+rVV10 relaxation (15 atoms, 3×3×3 k-mesh, 5 steps): 11 s on 4 vCPUs (Intel Xeon).", "r²SCAN+rVV10 single point with band energies (15 atoms, 3×3×3 k-mesh, bands at 35 k-points): 9 s on 16 vCPUs (Intel Xeon).", "r²SCAN+rVV10 single point with band energies (15 atoms, 3×3×3 k-mesh, bands at 11 k-points): 16 s on 4 vCPUs (Intel Xeon).", "r²SCAN+rVV10+SOC single point with band energies (15 atoms, 16 k-points, bands at 9 k-points): 11 s on 16 vCPUs (Intel Xeon).", "Together these used 11 vCPU-minutes."]}}